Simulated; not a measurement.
{"formula": "NaPt3O4", "space_group": "Pm-3n", "property": "Seebeck coefficient against doping and temperature", "of": {"carriers": "electrons"}, "method": {"name": "Boltzmann equation at a constant relaxation time, on HSE06's bands with spin–orbit coupling, as our own script fitted them to its levels and r²SCAN's", "program": "The DFT code and BoltzTraP2 26.3.1", "known_error": "In our tests on five undoped semimetals at 300 K, it had the wrong sign in two, and missed the measured coefficients by 8 to 79 μV/K, while it gave another, Fe₂VAl, a false gap of about 1 eV. In later tests with the DFT code on ScAs and WSi₂, whose bands overlap by over 1 eV, it had the right signs, and missed their small coefficients by up to 7 μV/K. Our only test on a doped crystal whose bands overlap by over 0.1 eV in r²SCAN was Cu₃SbSe₄, which is really a semiconductor, and there it missed measured coefficients by up to 370 μV/K."}, "notes": ["Each mass is that of one parabolic band with as many electrons and the same conductivity or Seebeck coefficient. Those are of the electrons alone, and count the undoped crystal's own among them. The Seebeck mass is null where no such band was found.", "While one sign of carrier conducts, the coefficient depends on how the relaxation time changes with energy, and not on its length. The second set of values has scattering in proportion to the density of states, which in doped crystals missed measurements by more, nearly always falling short, and sometimes had the wrong sign. Among undoped semimetals it had the measured sign in CoSi, NbP, NbAs, TaAs and ScAs, but on r²SCAN's bands not in Fe₂VAl.", "Doping only moves the Fermi level in the static crystal's bands, which is crude at 10²¹ per cm³. Phonon drag and polarons are left out, and whether the crystal can be so doped or so heated isn't calculated."], "caution": "Some of these results are doubtful; see the notes after them.", "values": {"seebeck_coefficient_microvolt_per_K": null}, "structure": {"cell": {"a": 5.701}, "sites": [["Na", "2a", 0, 0, 0], ["Pt", "6c", 0.25, 0, 0.5], ["O", "8e", 0.25, 0.25, 0.25]], "relaxed_in": "r²SCAN", "starting_structure": "a measured one from the Crystallography Open Database"}, "ground_state": {"method": "r²SCAN", "program": "dft", "energy_above_hull_meV_per_atom": 0, "magnetic_order": "none"}, "notes_on_the_results": {"notes": ["The fit to HSE06's levels misses by more than our check allows. So the figures are only a guide, and aren't counted as this crystal's values.", "The bands are r²SCAN's, corrected by a fit to HSE06's own levels at 58 k-points. Near the edges the fit misses a point that is left out of it by about 101 meV, on average.", "The bands have an overlap of 2.58 eV, against an overlap of 1.84 eV in r²SCAN with spin–orbit coupling. A narrow gap or an overlap can change much with the method, and these results with it. HSE06 was made self-consistent on a thin k-mesh, which can widen a narrow gap by about 0.05 eV.", "Within 0.3 eV of their bottom, the conduction bands have minima at R (one valley). Near the valence band's top the fit misses one of HSE06's own levels by 257 meV. Valleys with a barrier of under 15 meV between them count as one.", "BoltzTraP2 interpolated the bands from 588 k-points that symmetry leaves distinct, and misses further points in and around the overlap by about 9 meV.", "If the real crystal has a gap, even HSE06 may leave it too narrow or closed, since the structure was relaxed without one, which can move the bonds that set it.", "The undoped crystal's own electrons and holes change the coefficient by 10 μV/K or more up to 10²¹ per cm³ at 300 K, up to 10²¹ at 600 K and up to 10²¹ at 900 K, and the second set's often at heavier doping and lower temperature too. Those values, of which some even have their sign reversed, hang on the overlap, and on giving electrons and holes the same relaxation time.", "The undoped values hang on the overlap, and the coefficient above all on the assumption that electrons and holes have the same relaxation time.", "No doping that was calculated gives the coefficient the carriers' own sign, so they have no power factor."]}, "run_times": {"this_property": ["r²SCAN+SOC single point with band energies, 13 runs (16 atoms, 250 k-points): from 9 s (bands at 4 k-points) to 33 s (bands at 82 k-points) on 16 vCPUs (AMD EPYC), summing to 5.0 min.", "Gaussian-process model of a hybrid's correction to the bands, 5 runs: 1 to 2 s each on 4 vCPUs (AMD EPYC), summing to 9 s.", "HSE06+SOC single point with band energies, 5 runs (16 atoms, 3×3×3 k-mesh, light settings): from 60 s (bands at 9 k-points) to 85 s (bands at 12 k-points) on 16 vCPUs (AMD EPYC), summing to 6.1 min.", "BoltzTraP2, band interpolation and Boltzmann transport (16 atoms, 24 bands, 588 irreducible k-points): 16 s on 4 vCPUs (AMD EPYC).", "BoltzTraP2, band interpolation and search for valleys (16 atoms, 24 bands, 588 irreducible k-points): 9 s on 4 vCPUs (AMD EPYC).", "Together these used 3.0 vCPU-hours."]}}